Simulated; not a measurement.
{"formula": "HfMnRuRh", "space_group": "F-43m", "property": "altermagnetism and spin splitting", "method": {"name": "r²SCAN", "program": "dft", "known_error": "Its classing of a given order agreed with a second analysis for all 137 antiferromagnets in our tests, so it is as sure as the calculated order and structure."}, "notes": ["The values leave out spin–orbit coupling.", "The remaining notes are on the crystal's structure and ground state.", "r²SCAN can give a metal moments that are too large, or that the real one lacks, and can choose the wrong order."], "caution": "The crystal's structure or ground state is in some doubt; see the notes after the results.", "values": {"is_altermagnet": false, "largest_spin_moment_within_a_sphere_μB": 3.98}, "structure": {"cell": {"a": 6.284}, "sites": [["Hf", "4a", 0, 0, 0], ["Mn", "4b", 0.5, 0.5, 0.5], ["Ru", "4c", 0.25, 0.25, 0.25], ["Rh", "4d", 0.75, 0.75, 0.75]], "relaxed_in": "r²SCAN", "starting_structure": "a calculated one from the Alexandria database"}, "ground_state": {"method": "r²SCAN", "program": "dft", "energy_above_hull_meV_per_atom": 49, "magnetic_order": "antiferromagnetic"}, "notes_on_the_results": {"notes": ["In the calculated order, spins are opposed in 1/4 of the Mn–Mn pairs at 4.44 Å and in half at 6.28 Å. The real crystal's pattern can be another.", "It isn't an altermagnet, since a translation takes one spin's atoms to the other's, which makes the two spins' bands the same at every k-point. None of the orders that were searched is one.", "The remaining notes are on the crystal's structure and ground state.", "In its magnetic order, a distortion shifts atoms by up to 0.02 Å, which is averaged out in the structure that is given."]}}